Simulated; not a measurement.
{"formula": "Rb2TlUCl8", "space_group": "P2/m", "property": "magnetic ground state among collinear orders", "method": {"name": "r²SCAN+U (U = 1 eV on uranium)", "program": "dft", "known_error": "On oxides and halides of Ce and uranium we have tested it on only two measured magnets, which are too few to give its error."}, "notes": ["The moments are spins alone, and a site's is that within a sphere whose radius is about 0.4 of its atom's shortest bond.", "A label such as Cl2 counts that element's sites, in the structure's order.", "The values with spin–orbit coupling rest on a further run, with no atom moved and the spins started along c. All the others leave it out. A small change in an actinide's spin doesn't show that the coupling matters little.", "The moments on uranium are the spins alone, without the orbital moment, which opposes the spin and is usually as large or larger. The real moments on uranium, and their order, may be quite different, or they may vanish.", "In our tests on UO₂, CeO₂ and CeF₃, the gap in r²SCAN+U was about 1 to 3 eV too narrow (against the measured gaps in Chen and Kaltsoyannis, J. Phys. Chem. C 126, 11426, 2022; Lukens et al., Chemical Science, 2023; and Itoh et al., Journal of Luminescence, 2009).", "With spin–orbit coupling a gap in r²SCAN+U is usually too narrow, so it needn't be nearer the real one than the gap without."], "caution": "Some of these results are doubtful; see the notes after them.", "values": {"magnetic_order": "ferromagnetic", "kind_of_order_is_decided_in_this_method": false, "net_moment_μB_per_formula_unit": 1.0, "magnetisation_T": 0.025, "site_moments_μB": {"U": 1.13, "Cl2": -0.03, "Cl3": -0.04}, "with_spin_orbit": {"sizes_of_spin_moments_μB": {"U": 1.03}, "net_spin_moment_μB_per_formula_unit": 0.93}, "without_it_on_the_same_k_points": {"sizes_of_spin_moments_μB": {"U": 1.13}, "net_spin_moment_μB_per_formula_unit": 1.0}}, "structure": {"cell": {"a": 6.078, "b": 9.667, "c": 7.835, "beta": 90.01}, "sites": [["Rb", "2i", 0, 0.2381, 0], ["Tl", "1g", 0.5, 0, 0.5], ["U", "1h", 0.5, 0.5, 0.5], ["Cl", "2m", 0.1444, 0, 0.2391], ["Cl", "2n", 0.275, 0.5, 0.2232], ["Cl", "4o", 0.2591, 0.312, 0.6235]], "relaxed_in": "r²SCAN+U (U = 1 eV on uranium)", "starting_structure": "a calculated one from the Alexandria database"}, "ground_state": {"method": "r²SCAN+U", "program": "dft", "energy_above_hull_meV_per_atom": 102}, "notes_on_the_results": {"notes": ["The lowest orders that were compared lie within 1 meV per magnetic atom of each other, so in this method the crystal would order only below about 10 K, if at all, unless other pairs of spins couple more strongly.", "The crystal's relaxation moved far from the starting structure.", "The magnetic order is undecided, since the lowest states are too close to rank with confidence. One of them has opposed spins and no net moment, and the values are for another.", "No state is clearly lower than this one, of those found from 13 collinear starts. With the full k-points, and relaxed only where that promised a gain, the best other state, in which the share of U–U pairs that are opposed is all at 6.08 Å, none at 7.83 Å and all at 9.67 Å, lies 0.1 meV per U lower. That is so slight that parallel spins are shown by convention.", "The electrons with a U may settle in several states, and this is the lowest that a search found in this cell."]}}